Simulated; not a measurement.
{"formula": "Tm2CdS4", "space_group": "Fd-3m", "property": "relaxed structure and ground state", "method": {"name": "r²SCAN+D4", "program": "our DFT code", "in_general": "The crystal is relaxed with density functional theory in our DFT code, a plane-wave PAW code, using r²SCAN+D4, with spin. That is r²SCAN, a meta-GGA functional, with the D4 correction for dispersion forces. DFT starts from a learned potential's guess (PET-MAD or PET-OMat) where that lies near the starting structure, and from the starting structure too where the guess goes far. A few collinear magnetic orders are tried wherever a moment survives, and the relaxation keeps the starting symmetry unless such an order lowers it. All this is at 0 K, for perfectly ordered crystals, without zero-point energy, spin–orbit coupling or a Hubbard U. D4 adds an attraction between pairs of atoms, whose strength goes by their elements, their numbers of neighbours and their estimated charges, and a term for triples. For many elements the pairs' strength can change abruptly with the number of neighbours, which put steps of up to 40 meV per atom in the energies of their measured crystals as we scaled the cells. Such steps turned up with Be, Na, Mg, K, Ca, Cr, Mn, Fe, Co, Ni, Rb, Sr, Tc, Ru, Pd, In, Sn, Cs, Ba, Eu, Re, Os, Tl and Pb, though seldom with some of them. Smaller ones, of up to about 7 meV per atom, also turned up with some of the other elements, most often Mo and W.", "caveats": ["Tm's empty 4f level may really lie below the conduction band, and narrow the gap.", "Holding 4f in the core leaves false steps in formation energy. Beyond La's own error against measurement, our sesquioxides in plain r²SCAN are bound too weakly by 0.4 eV for each Pr, 0.25 for Nd and 0.1 for Sm, and too strongly by up to 0.1 for Tb to Er and 0.2 for Tm.", "The steps are smaller in alloys. The energy above competing phases mostly cancels these steps. A frozen 4f shell overstates the lanthanides' contraction. In our r²SCAN tests against measured cells, insulators' volumes were typically 2% too large with Pr or Nd and 1 to 2% too small with Dy to Tm, against 0.5% too large with Y, La or Lu.", "Our PAW files hold the 4f electrons of Tm in the core, as those of a trivalent ion, so its 4f moments and levels are left out unless a method treats that shell by name."]}, "notes": ["Tm is calculated as trivalent, with its 4f electrons held in the core, so their moment and levels are left out. Its PAW file is pslibrary's, regenerated by Quantum ESPRESSO 7.5's atomic code with an added f projector that was set by agreement with VASP.", "Holding 4f in the core leaves false steps in formation energy. Beyond La's own error against measurement, our sesquioxides in plain r²SCAN are bound too weakly by 0.4 eV for each Pr, 0.25 for Nd and 0.1 for Sm, and too strongly by up to 0.1 for Tb to Er and 0.2 for Tm. Gd's and Lu's, with 4f in the valence, are 0.15 and 0.2 too weak on that scale. The steps are smaller in alloys. The energy above competing phases mostly cancels these steps. A frozen 4f shell overstates the lanthanides' contraction. In our r²SCAN tests against measured cells, insulators' volumes were typically 2% too large with Pr or Nd and 1 to 2% too small with Dy to Tm, against 0.5% too large with Y, La or Lu. Tm's empty 4f level may really lie below the conduction band, and narrow the gap."], "values": {"volume_Å3_per_atom": 24.28, "density_g_per_cm3": 5.65, "formation_energy_eV_per_atom": -1.977, "band_gap_eV": 1.6, "least_direct_gap_eV": 1.6, "magnetic_order_without_4f_moments": "none"}, "structure": {"origin_choice": 2, "cell": {"a": 11.079}, "sites": [["Tm", "16c", 0, 0, 0], ["Cd", "8b", 0.375, 0.375, 0.375], ["S", "32e", 0.2423, 0.2423, 0.2423]], "relaxed_in": "r²SCAN+D4", "starting_structure": "a calculated one from the Materials Project", "before_relaxation": {"space_group": "Fd-3m", "origin_choice": 2, "cell": {"a": 11.115}, "sites": [["Tm", "16c", 0, 0, 0], ["Cd", "8b", 0.375, 0.375, 0.375], ["S", "32e", 0.242, 0.242, 0.242]]}}, "notes_on_the_results": {"notes": ["Relaxed Tm₂CdS₄: space group Fd-3m, 14 atoms in the primitive cell, 24.28 Å³ per atom, 5.65 g/cm³", "Neighbours: Tm has 6 S at 2.69 Å [TmS₆ octahedron, angles 86 to 94°]. Cd has 4 S at 2.55 Å [CdS₄ tetrahedron]. S has 1 Cd at 2.55 Å and 3 Tm at 2.69 Å. The shortest Tm–Tm distance is 3.92 Å.", "Formation energy: −1.977 eV per atom, from hcp Tm (space group P6_3/mmc, with weak ferromagnetic 5d moments in r²SCAN+D4), hcp Cd (space group P6_3/mmc) and orthorhombic S₈ (space group Fddd).", "Magnetism: no moments survive from a start with parallel spins. Tm's 4f moment is left out, since its 4f electrons are held in the core.", "Band gap (r²SCAN+D4): 1.60 eV, direct, at Γ."]}, "run_times": {"this_calculation": ["The learned potential PET-OMat, first guess at the structure, which DFT may not use (14 atoms): 7 s on 4 vCPUs (AMD EPYC).", "Our DFT code, r²SCAN+D4 single point, 2 runs (14 atoms): 9 s (5×5×5 k-mesh) and 14 s (3×3×3 k-mesh, spin-polarised) on 4 vCPUs.", "Our DFT code, r²SCAN+D4 relaxation (14 atoms, 3×3×3 k-mesh, 4 steps): 9 s on 4 vCPUs (AMD EPYC).", "Our DFT code, r²SCAN+D4 single point with band energies, 2 runs (14 atoms, 3×3×3 k-mesh): 5 s (bands at 2 k-points) and 9 s (bands at 20 k-points) on 4 vCPUs (AMD EPYC).", "Together these used 3.5 vCPU-minutes."]}}